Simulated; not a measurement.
{"formula": "ZnNiF4", "space_group": "Cmmm", "property": "effective masses", "method": {"name": "r²SCAN+U without spin–orbit coupling or phonons, as the bare bands' conductivity masses, averaged over each edge's carriers at 300 K", "program": "The DFT code and BoltzTraP2 26.3.1", "known_error": "We have no test on magnets, whose masses depend strongly on the functional and the U."}, "notes": ["A carrier's mass is the harmonic mean over directions.", "The distance to the next band is the least at one k-point, among the states within 0.1 eV of the edge.", "The masses are averaged over magnetic domains.", "The moments are held in their order, which a real crystal may have lost at 300 K. Another order, even of nearly the same energy, can halve or double a heavy mass.", "These masses can depend strongly on the U, and with the same U two codes differed by a quarter in one of our tests. Real carriers in such a crystal may hop as small polarons, which are left out.", "The remaining notes are on the crystal's structure and ground state.", "In our tests on five chlorides and bromides, the gap in r²SCAN with a U was up to 1.5 eV too narrow. We have tested no fluoride, whose gap may be several eV too narrow.", "r²SCAN+U can choose the wrong magnetic order, or give one to a crystal that really has none."], "values": {"electron_mass_mₑ": 0.48, "electron_masses_by_direction_mₑ": {"along c": 0.47, "along b": 0.49, "along a": 0.5}, "electron_density_of_states_mass_mₑ": 0.48, "effective_density_of_conduction_states_at_300_K_per_cm3": 8.3e+18, "distance_to_the_next_conduction_band_of_its_spin_eV": 0.5, "hole_mass_mₑ": 2.1, "hole_masses_by_direction_mₑ": {"along b": 1.7, "along c": 2.2, "along a": 2.6}, "hole_density_of_states_mass_mₑ": 2.1, "effective_density_of_valence_states_at_300_K_per_cm3": 7.4e+19, "distance_to_the_next_valence_band_of_its_spin_eV": 0.22}, "structure": {"cell": {"a": 6.63, "b": 6.62, "c": 3.101}, "sites": [["Zn", "2a", 0, 0, 0], ["Ni", "2c", 0.5, 0, 0.5], ["F", "4g", 0.3048, 0, 0], ["F", "4j", 0, 0.1981, 0.5]], "relaxed_in": "r²SCAN+U (U = 2.4 eV on Ni)", "starting_structure": "a calculated one from the Open Quantum Materials Database"}, "ground_state": {"method": "r²SCAN+U", "program": "dft", "energy_above_hull_meV_per_atom": 2, "magnetic_order": "antiferromagnetic"}, "notes_on_the_results": {"notes": ["The magnetic cell is twice as large as the crystal's primitive cell. That folds the bands, so the next band can be the same one, brought from another wavevector."]}, "run_times": {"this_property": ["r²SCAN+U single point with band energies, 5 runs (12 atoms, 256 k-points, spin-polarised): from 11 s (bands at 113 k-points) to 16 s (bands at 320 k-points) on 16 vCPUs (AMD EPYC), summing to 70 s.", "BoltzTraP2, band interpolation and Boltzmann transport (12 atoms, 8 bands, 400 irreducible k-points): 8 s on 4 vCPUs (AMD EPYC).", "Together these used 19 vCPU-minutes."]}}